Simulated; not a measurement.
{"formula": "KYbSiS4", "space_group": "P2_1", "property": "the gap and the moments in a hybrid functional", "method": {"name": "a hybrid functional, starting from the crystal as relaxed in r²SCAN", "program": "dft", "settings": {"hybrid": "r2SCAN0"}, "run_in": "r²SCAN0", "as_run": ["The DFT code calculated the crystal as relaxed in r²SCAN, with no atom moved and in its magnetic order, in r²SCAN0, which has 25% exact exchange at every range, with the rest of exchange and correlation from r²SCAN."], "in_general": "Bands and any moments are made self-consistent in the hybrid from the ground state's magnetic order, with atoms held and without spin–orbit coupling. The less a crystal screens, the more exact exchange it needs. In our tests against 125 nonmagnetic solids' measured gaps, HSE06 was mostly nearer where PBE0 gave under 5 eV, which averaged 0.5 too wide. PBE0 was nearer above. Beyond 6.5 eV both fell short. The DFT code gives the levels and the moments, and our own scripts find the band edges among them."}, "notes": ["The DFT code calculated the crystal as relaxed in r²SCAN, with no atom moved and in its magnetic order, in r²SCAN0, which has 25% exact exchange at every range, with the rest of exchange and correlation from r²SCAN."], "values": {"band_gap_by_r²SCAN0_in_eV": 3.67}, "structure": {"cell": {"a": 6.398, "b": 6.619, "c": 8.54, "beta": 107.35}, "sites": [["K", "2a", 0.2347, 0, 0.4359], ["Yb", "2a", 0.2658, 0.97, 0.947], ["Si", "2a", 0.2797, 0.5182, 0.1737], ["S", "2a", 0.0735, 0.5758, 0.9329], ["S", "2a", 0.0827, 0.5195, 0.3313], ["S", "2a", 0.4779, 0.2479, 0.7804], ["S", "2a", 0.4717, 0.2515, 0.1973]], "relaxed_in": "r²SCAN", "starting_structure": "a measured one from the Crystallography Open Database"}, "notes_on_the_results": {"notes": ["Band gap (r²SCAN0): 3.67 eV, direct. That is in the zone of the magnetic cell, which is twice as large as the crystal's primitive cell and folds its bands. r²SCAN's own gap is 0.26 eV, and direct.", "Moments in r²SCAN0: Yb 0.98 (0.71 before) μB, with a net moment of 0.00 μB per formula unit."]}, "run_times": {"this_calculation": ["r²SCAN0 single point (28 atoms, 12 k-points, spin-polarised): 17 min on 32 vCPUs (AMD EPYC).", "r²SCAN0 single point with band energies (28 atoms, 12 k-points, bands at 5 k-points, spin-polarised): 20 min on 32 vCPUs (AMD EPYC).", "Together these used 20 vCPU-hours."]}}